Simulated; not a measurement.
{"property": "core-level binding energies and their shifts (XPS)", "surface": "bare Ru(0001)", "species": "BuSH (butanethiol), after a reaction on the surface. It is split into C4H9S (bonded to the surface's Ru) and H (bonded to the surface's Ru). Within the adsorbate 1 S–H bond opened.", "structure_from": "r²SCAN+rVV10 in our DFT code relaxed it, after a search with a learned potential. That search was for the whole adsorbate and met this product on the way, so other products may lie lower, and the barrier to it wasn't calculated. In that functional it lies at -3.57 eV from the clean slab and the free adsorbate.", "series": ["Core levels of the products of the adsorption of H2S and the thiols, RSH, on bare Ru(0001), changing the group R", "Core levels of the products of the adsorption of butyl compounds, BuX, on bare Ru(0001), changing the head group X", "Core levels of the products of the adsorption of BuSH on the close-packed faces of bare metals, changing the metal", "Core levels of the products of the adsorption of BuSH on the metals, nitrides and oxides that meet in selective deposition, changing the surface", "Core levels of the products of the adsorption of BuSH on Ru(0001), changing how the surface is ended"], "slab": "The slab was cut from the bulk crystal, with 4 atomic layers. The lowest 2 are held at the bulk's places. Here its cell has 64 Ru, 4 C, S and 10 H in all, on 1.01 nm², which makes 0.99 of the added species per nm².", "definition": "A binding energy is the energy that takes one electron out of that atom's core shell, with the other electrons relaxed and the nuclei held, as in the main line of an X-ray photoelectron spectrum (XPS). It counts from the Fermi level. For a shift from a gas, the clean face's work function is added. A shift is this line less the other, so that a positive one is a higher binding energy. Its initial-state part is the change in the depth of the shell's Kohn–Sham level without a hole, and its final-state part is the rest, which is negative where the hole is better screened. Satellites, multiplets and vibrations are left out.", "method": "Plane-wave PAW DFT in VASP 6.6.1, in r²SCAN, RPBE and PBEsol, all on that one structure, with a cutoff of 450 eV, real-space projectors, Gaussian smearing of 0.15 eV, a shifted 3×3 mesh, and the Coulomb kernel cut off across the vacuum. The PAW files are Ru, C, S_GW and H. Each energy is the difference of two self-consistent total energies, with and without the hole (ΔSCF). The hole is spherical and has no spin, and the rest of the core is frozen. The runs have no spin. The electron goes to the Fermi level. Our own classical correction, for a charge and its mirror image with the calculated dipole, takes out the repulsion of the hole's periodic images. Charges are Bader's, from critic2, and count the hole's own. They're only a rough guide to a shift, since a hole makes its atom's basin swell, and the border between two atoms of one element moves easily. So a species' gain of Bader electrons overstates what the hole draws from the slab, most of all where its atom is bonded to the surface. A bond here is a distance within about 0.4 Å of the sum of two covalent radii.", "scale": "The calculation gives only differences, so each functional is made to match one measured line of each element, which no shift depends on: S 2p3/2 at 170.2 eV in H2S gas (as given by Jolly, 1980); C 1s at 290.84 eV in CH4 gas (as given by Wang and Chong, 2025); Ru 3d5/2 at 280 eV from the Fermi level in ruthenium (as given by the X-Ray Data Booklet).", "known_errors": "Our lab check was on faces of metals, clean and with atoms or small molecules. r²SCAN missed 19 measured shifts of the substrate's own top atoms by 0.07 eV on average, or 20% of their mean size (RPBE by 0.06 eV and PBEsol by 0.06 eV), and by 0.1 at most, and had the right sign in 15 of the 15 of 0.2 eV or more. It missed 34 binding energies by 0.20 eV on average, or 0.05% (RPBE by 0.26 eV and PBEsol by 0.27 eV), and by 0.7 at most. In a change of those from one species or surface to another it missed by 0.29 eV, or 23% of the changes' mean size. That met our own marks. It had no case like this one, with such a species on this sort of substrate, so these values' errors may be larger. On the molecules by which we chose the PAW files, r²SCAN's shifts differed on average from those of all-electron PySCF, whose whole core relaxes, by 0.29 eV for S (6%; 6 molecules; 0.05 eV in the final-state part alone), 0.05 eV for C (1%; 10 molecules; 0.03 eV in the final-state part alone) and 0.34 eV for Ru (5%; 3 molecules; 0.07 eV in the final-state part alone). In tests on Al, Cu or Ru, a line moved by 0.02 eV on average and 0.07 at most with the holes twice as far apart, at the same coverage (6 holes, in PBEsol); by 0.01 eV on average and 0.02 at most with a finer k-mesh (6 holes, in PBEsol); by 0.04 eV on average and 0.14 at most with a cutoff of 600 eV and exact projectors (6 holes, in r²SCAN). At the top of a tall species the holes' distance moved one by 0.11 eV. No thicker slab of a metal was tested. No shift of a surface species from a free molecule was checked against measurements, and such a one also has the error of the face's vacuum level. The lines are for this coverage, and include the field of the species in the other cells. In three PBEsol tests outside metals, a quarter of the coverage moved a line by 0.14 to 0.37 eV, or 14 to 27% of the species' change to the vacuum level. A line also depends on its structure: bonds 0.02 Å shorter moved one molecule's Hf 4f by 0.22 eV.", "substrate": {"about": "Its own lines are of a hole in a supercell of 96 atoms of the bulk crystal, at the slab's calculated lattice. The scales' crystals have lattices of their own, so even a pure metal's line can differ a little from the one that sets its scale.", "binding_energy_eV": {"Ru 3d5/2": {"r²SCAN": 279.99, "RPBE": 280.0, "PBEsol": 279.99}}, "clean_face's_work_function_eV": {"r²SCAN": 5.05, "RPBE": 4.87, "PBEsol": 5.17}, "work_function_with_the_species_in_r²SCAN_eV": 3.99}, "lines": [{"line": "S 2p3/2", "atom": "S1", "which_is": "S in C4H9S, bonded to C, and to 3 Ru of the surface", "atoms_like_it_with_itself": 1, "bond_lengths_ang": {"C": [1.84], "surface Ru": [2.28, 2.29, 2.31]}, "height_over_the_clean_face's_outermost_heavy_atom_ang": 1.7, "binding_energy_eV": {"r²SCAN": 162.75, "RPBE": 162.8, "PBEsol": 162.88}, "shifts": [{"from": "free BuSH's S bonded to H and C", "eV": {"r²SCAN": -1.24, "RPBE": -1.35, "PBEsol": -1.03}, "initial-state_part_in_r²SCAN_eV": 2.47, "final-state_part_in_r²SCAN_eV": -3.71}], "in_r²SCAN": {"bader_charge_without_and_with_the_hole_e": [-0.33, -0.36], "species'_gain_of_bader_electrons_with_the_hole": 0.89, "correction_for_the_hole's_images_already_included_eV": 0.0}}, {"line": "C 1s", "atom": "C2", "which_is": "C in C4H9S, bonded to 2 H, C and S", "atoms_like_it_with_itself": 1, "bond_lengths_ang": {"H": [1.09, 1.09], "C": [1.52], "S": [1.84]}, "height_over_the_clean_face's_outermost_heavy_atom_ang": 3.5, "binding_energy_eV": {"r²SCAN": 284.87, "RPBE": 284.87, "PBEsol": 284.9}, "shifts": [{"from": "free BuSH's C bonded to 2 H, C and S", "eV": {"r²SCAN": -1.37, "RPBE": -1.47, "PBEsol": -1.26}, "initial-state_part_in_r²SCAN_eV": 1.41, "final-state_part_in_r²SCAN_eV": -2.78}], "in_r²SCAN": {"bader_charge_without_and_with_the_hole_e": [-0.12, -1.05], "species'_gain_of_bader_electrons_with_the_hole": 0.71, "correction_for_the_hole's_images_already_included_eV": -0.06}}, {"line": "C 1s", "atom": "C3", "which_is": "C in C4H9S, bonded to 2 H and 2 C", "atoms_like_it_with_itself": 2, "bond_lengths_ang": {"H": [1.1, 1.11], "C": [1.52, 1.52]}, "height_over_the_clean_face's_outermost_heavy_atom_ang": 3.3, "binding_energy_eV": {"r²SCAN": 284.5, "RPBE": 284.5, "PBEsol": 284.44}, "shifts": [{"from": "free BuSH's C bonded to 2 H and 2 C (the mean of 2 such atoms, at 290.67 eV in r²SCAN)", "eV": {"r²SCAN": -1.12, "RPBE": -1.25, "PBEsol": -1.12}, "initial-state_part_in_r²SCAN_eV": 1.14, "final-state_part_in_r²SCAN_eV": -2.26}], "in_r²SCAN": {"bader_charge_without_and_with_the_hole_e": [0.03, -1.08], "species'_gain_of_bader_electrons_with_the_hole": 0.44, "range_of_the_like_atoms'_initial-state_shifts_from_this_one_eV": [0.0, 0.17], "correction_for_the_hole's_images_already_included_eV": -0.09}}, {"line": "C 1s", "atom": "C4", "which_is": "C in C4H9S, bonded to 3 H and C", "atoms_like_it_with_itself": 1, "bond_lengths_ang": {"H": [1.09, 1.09, 1.09], "C": [1.52]}, "height_over_the_clean_face's_outermost_heavy_atom_ang": 3.6, "binding_energy_eV": {"r²SCAN": 284.57, "RPBE": 284.59, "PBEsol": 284.46}, "shifts": [{"from": "free BuSH's C bonded to 3 H and C", "eV": {"r²SCAN": -1.03, "RPBE": -1.15, "PBEsol": -1.04}, "initial-state_part_in_r²SCAN_eV": 0.84, "final-state_part_in_r²SCAN_eV": -1.87}], "in_r²SCAN": {"bader_charge_without_and_with_the_hole_e": [0.0, -1.13], "species'_gain_of_bader_electrons_with_the_hole": 0.38, "correction_for_the_hole's_images_already_included_eV": -0.14}}, {"line": "Ru 3d5/2", "atom": "Ru5", "which_is": "surface Ru bonded to H and 9 Ru, and to S of the species", "atoms_like_it_with_itself": 1, "bond_lengths_ang": {"H": [1.83], "Ru": "2.61 to 2.79", "species S": [2.29]}, "height_over_the_clean_face's_outermost_heavy_atom_ang": 0.1, "binding_energy_eV": {"r²SCAN": 279.78, "RPBE": 279.79, "PBEsol": 279.78}, "shifts": [{"from": "the substrate's own line", "eV": {"r²SCAN": -0.22, "RPBE": -0.21, "PBEsol": -0.21}, "initial-state_part_in_r²SCAN_eV": -0.2, "final-state_part_in_r²SCAN_eV": -0.02}], "in_r²SCAN": {"bader_charge_without_and_with_the_hole_e": [0.12, -0.18], "correction_for_the_hole's_images_already_included_eV": 0.0}}, {"line": "Ru 3d5/2", "atom": "Ru6", "which_is": "surface Ru bonded to H and 9 Ru", "atoms_like_it_with_itself": 2, "bond_lengths_ang": {"H": [1.91], "Ru": "2.57 to 2.73"}, "height_over_the_clean_face's_outermost_heavy_atom_ang": 0.0, "binding_energy_eV": {"r²SCAN": 279.66, "RPBE": 279.67, "PBEsol": 279.68}, "shifts": [{"from": "the substrate's own line", "eV": {"r²SCAN": -0.33, "RPBE": -0.33, "PBEsol": -0.31}, "initial-state_part_in_r²SCAN_eV": -0.26, "final-state_part_in_r²SCAN_eV": -0.07}], "in_r²SCAN": {"bader_charge_without_and_with_the_hole_e": [0.01, -0.27], "correction_for_the_hole's_images_already_included_eV": 0.0}}, {"line": "Ru 3d5/2", "atom": "Ru7", "which_is": "surface Ru bonded to 9 Ru, and to S of the species", "atoms_like_it_with_itself": 2, "bond_lengths_ang": {"Ru": "2.59 to 2.80", "species S": [2.31]}, "height_over_the_clean_face's_outermost_heavy_atom_ang": 0.0, "binding_energy_eV": {"r²SCAN": 279.71, "RPBE": 279.72, "PBEsol": 279.73}, "shifts": [{"from": "the substrate's own line", "eV": {"r²SCAN": -0.28, "RPBE": -0.27, "PBEsol": -0.26}, "initial-state_part_in_r²SCAN_eV": -0.25, "final-state_part_in_r²SCAN_eV": -0.03}], "in_r²SCAN": {"bader_charge_without_and_with_the_hole_e": [0.04, -0.24], "correction_for_the_hole's_images_already_included_eV": 0.0}}], "agreement_of_the_functionals": {"shifts_whose_sign_they_agree_on": 7, "shifts_whose_sign_they_disagree_on": 0, "their_mean_span": "0.12 eV, or 15% of the shifts' mean size"}, "clean_face's_top_atoms'_binding_energies_in_r²SCAN_eV": ["Ru bonded to 9 Ru, 0.0 Å deep: 279.65", "Ru bonded to 12 Ru, 2.0 Å deep: 280.16"], "structure": {"about": "In Å, with z along the outward normal. The atoms with lines are numbered, and the rest of the species and the slab's nearest atoms follow.", "cell_ang": [[10.788, 0.0, 0.0], [-5.394, 9.343, 0.0], [0.0, 0.0, 22.0]], "atoms": ["S1 0.00 0.00 0.00", "C2 -0.37 0.11 1.80", "C3 -2.53 1.48 1.63", "C4 -4.01 1.52 1.96", "Ru5 0.05 1.64 -1.60", "Ru6 -1.32 3.97 -1.67", "Ru7 1.44 -0.76 -1.64", "C -1.86 0.19 2.06", "H -4.54 0.68 1.49", "H -4.17 1.45 3.04", "H -4.48 2.44 1.60", "H -2.01 2.34 2.05", "H -2.41 1.59 0.53", "H -2.01 0.05 3.14", "H -2.35 -0.67 1.57", "H 0.08 -0.78 2.24", "H 0.17 1.00 2.15", "H 0.03 3.16 -0.59", "Ru -2.70 1.62 -1.68", "Ru -1.36 -0.77 -1.65", "Ru -2.65 4.71 -3.74", "Ru 0.05 4.71 -3.73", "Ru 1.40 -2.29 -3.72", "Ru 2.74 0.04 -3.73", "Ru -1.29 2.38 -3.72", "Ru 1.39 2.39 -3.73", "Ru -2.64 6.27 -1.69", "Ru 4.10 -0.73 -1.69", "Ru 0.05 0.04 -3.76", "Ru -4.00 3.95 -1.69", "Ru 1.41 3.96 -1.67", "Ru 0.04 6.29 -1.68", "Ru 0.04 -3.11 -1.69", "Ru 2.79 1.62 -1.69", "Ru 5.43 1.60 -1.69", "Ru -4.01 -0.74 -1.69"]}, "run_times": ["the ground state of a slab in VASP, in PBEsol and then RPBE and then r²SCAN (79 atoms): 1,578 s on 16 vCPUs (AMD EPYC).", "a core hole of a slab in VASP, in PBEsol and then RPBE and then r²SCAN, 7 runs (79 atoms): 1,456 to 2,665 s each on 16 vCPUs (AMD EPYC, Intel Xeon)."]}